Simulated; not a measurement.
{"formula": "K2HfGe2O7", "space_group": "C2/c", "property": "refractive index and optical absorption", "method": {"name": "r²SCAN by independent particles, moved to HSE06's gap, without excitons, local fields, phonons or spin–orbit coupling", "program": "dft", "known_error": "In our tests on 54 crystals with direct gaps over 1.2 eV, it missed the refractive index measured below the gap by 3% on average, while Abbe numbers were about a quarter too high, and absorption near the edge was often only half the measured."}, "notes": ["The remaining notes are on the crystal's structure and ground state.", "The gap in r²SCAN is typically 20 to 30% too narrow, by our tests."], "structure": {"cell": {"a": 9.946, "b": 5.542, "c": 12.942, "beta": 105.25}, "sites": [["K", "8f", 0.1506, 0.2083, 0.68], ["Hf", "4c", 0.25, 0.25, 0], ["Ge", "8f", 0.0363, 0.2812, 0.3787], ["O", "4e", 0, 0.1408, 0.25], ["O", "8f", 0.1221, 0.4471, 0.8725], ["O", "8f", 0.1277, 0.3404, 0.1019], ["O", "8f", 0.1322, 0.0588, 0.459]], "relaxed_in": "r²SCAN", "starting_structure": "a guess, made by putting other elements into another crystal's structure, and relaxing or resizing it with learned potentials"}, "values": {"refractive_index_at_long_wavelengths": 1.74, "electronic_permittivity": 3.02, "refractive_index_at_589_nm": 1.76, "refractive_index_at_589_nm_by_polarisation": {"perpendicular to the ab plane": 1.73, "along a": 1.77, "along b": 1.78}, "birefringence_at_long_wavelengths": 0.049, "birefringence_at_589_nm": 0.052, "abbe_number": 51, "onset_of_direct_absorption_at_1_per_μm_eV": 6.17, "onset_above_band_gap_eV": 0.31, "onset_of_direct_absorption_at_10_per_μm_eV": 6.81, "direct_absorption_at_589_nm_per_μm": 0, "efficiency_of_an_ideal_solar_cell_0.5_μm_thick_by_direct_absorption_percent": 0.0}, "ground_state": {"method": "r²SCAN", "program": "dft", "energy_above_hull_meV_per_atom": 0, "magnetic_order": "none"}, "notes_on_the_results": {"notes": ["Every transition is moved up by 1.13 eV, which makes the least direct gap 5.91 eV, as in HSE06. The band gap in HSE06 is 5.87 eV, and without phonons nothing is absorbed between the two.", "The transition across r²SCAN's least direct gap, at Γ, is weak: its Kane energy 2|p|²/m is 0.83 eV, as a mean over polarisations. That is summed over the 3 transitions within about 0.03 eV of the lowest. The first transition at that point whose mean Kane energy is 1 eV or more lies 0.27 eV higher.", "Some polarisation reaches 1 per μm at 5.98 eV, and at 6.27 eV all of them do, a spread of 0.29 eV. The first polarisation lies nearly perpendicular to the bc plane and the last along b, 90° apart.", "Up to 13 eV, the mean ε₂, smoothed by 0.1 eV, has peaks of 4.7 at 8.4 eV and 3.0 at 10.8 eV.", "The onsets share the error of HSE06's gap. In our tests on crystals other than halides to which it gave 4 to 6 eV, HSE06 missed 14 measured band gaps by 0.4 eV on average, nearly always too narrow, and 28 edges of absorption by as much, either way."]}, "run_times": {"this_property": ["HSE06 single point with band energies (24 atoms, 15 k-points, bands at 6 k-points): 40 s on 16 vCPUs (Intel Xeon).", "r²SCAN single point with independent-particle optics (24 atoms, 50 k-points, 198 bands, k·p interpolation between the k-points): 2.1 min on 4 vCPUs (Intel Xeon).", "r²SCAN single point with independent-particle optics (24 atoms, 50 k-points, 1 k-point for the optics, 56 empty bands): 47 s on 4 vCPUs (Intel Xeon).", "Together these used 22 vCPU-minutes."]}}